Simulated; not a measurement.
{"formula": "LaPdPtGa", "space_group": "P-6m2", "property": "orbital make-up of the electronic states", "method": {"name": "r²SCAN, with Löwdin's projections of the states", "program": "our DFT code", "known_error": "In our tests on 61 crystals, our DFT code and VASP agreed within 0.05 eV on a centre and 1 point on a share nine times in ten, but another choice of orbitals often changes a share by 10 to 60% of itself, and typically moves a centre by 0.1 eV, or by 0.3 for an early metal's d and 0.7 for a metal's p."}, "notes": ["Our DFT code projects the states on free atoms' orbitals, made orthogonal by Löwdin's method, and our own script averages over energy, so counts and shares are approximate.", "A shell's centre is the mean energy of the middle 80% of its filled states, over all its element's atoms, and its marks are the means around their 10% and 90% points. Its count includes its share of the bonds, so a formally empty shell has one too.", "Energies are from the Fermi level, and states are counted down to −12 eV, or −17 for La 5d, Ga 4s and Ga 4p. A shell may have gaps between its marks, so its centre is a mean and needn't be a level. Weight in a distant band can pull a mark far out, and the centre too.", "Densities of states are of both spins, and are converged to about 5%, except beside narrow peaks and in dips. Those at the Fermi level are averaged over about 0.1 eV, so beside a steep edge they take in its tail.", "The rest of the states lies in shells that aren't named, such as most elements' outer s, or in no orbital, as between the atoms. Most metals' empty p shells aren't projected on, so their neighbours' counts and shares take in part of that weight.", "The d shell of La is wide enough to take in part of the neighbours' states, so its weight in the filled states and at the Fermi level can be too high.", "The f shell of La is empty in the free atom, so its count is mixed in from other states, and its weight in the filled states and at the Fermi level depends much on the projection.", "These states are calculated without spin–orbit coupling, which would split Pt 5d."], "structure": {"cell": {"a": 4.411, "c": 9.797}, "sites": [["La", "1a", 0, 0, 0], ["La", "1d", "1/3", "2/3", 0.5], ["Pd", "2g", 0, 0, 0.3247], ["Pt", "2h", "1/3", "2/3", 0.1902], ["Ga", "2i", "2/3", "1/3", 0.2446]], "relaxed_in": "r²SCAN", "starting_structure": "a calculated one from the Open Quantum Materials Database"}, "values": {"filled_shells": {"La 5d": {"electrons_per_atom": 2.0, "centre_eV": -2.81, "lower_mark_eV": -6.2, "upper_mark_eV": -0.5}, "La 4f": {"electrons_per_atom": 0.2, "centre_eV": -2.42, "lower_mark_eV": -4.6, "upper_mark_eV": -0.3}, "Pd 4d": {"electrons_per_atom": 9.3, "centre_eV": -3.34, "lower_mark_eV": -4.9, "upper_mark_eV": -2.2}, "Pt 5d": {"electrons_per_atom": 9.0, "centre_eV": -3.54, "lower_mark_eV": -5.0, "upper_mark_eV": -2.2}, "Ga 4s": {"electrons_per_atom": 1.2, "centre_eV": -7.01, "lower_mark_eV": -8.4, "upper_mark_eV": -1.9}, "Ga 4p": {"electrons_per_atom": 2.1, "centre_eV": -3.24, "lower_mark_eV": -5.5, "upper_mark_eV": -0.5}}, "states_at_the_fermi_level_per_eV_per_atom": 0.45, "mean_states_per_eV_per_atom_in_ranges_from_the_fermi_level": {"−1.5 to 0 eV": 0.41, "−0.3 to 0 eV": 0.39, "0 to 0.3 eV": 0.51, "0 to 1.5 eV": 0.6}, "shares_at_the_fermi_level_percent": {"Ga 4p": 31, "La 5d": 29, "Pt 5d": 9, "Pd 4d": 8, "La 4f": 5, "Ga 4s": 3, "the rest": 17}, "states_at_the_fermi_level_per_eV_per_atom_of_its_element": {"La 5d": 0.52, "La 4f": 0.084, "Pd 4d": 0.14, "Pt 5d": 0.16, "Ga 4s": 0.046, "Ga 4p": 0.55}}, "ground_state": {"method": "r²SCAN", "program": "our DFT code", "energy_above_hull_meV_per_atom": 37, "magnetic_order": "none"}, "notes_on_the_results": {"notes": ["Within 1.5 eV of the Fermi level the density of states, per eV and atom and averaged over about 0.1 eV, is highest (0.87) at +0.90 eV. It stays above half of that from −0.03 to +1.28 eV. Within 1.5 eV of the Fermi level it is lowest (0.32) at the upper end of that range."]}, "run_times": {"this_property": ["Our DFT code, r²SCAN single point with density of states (8 atoms, 324 k-points, 2,023-point k-mesh for the density of states): 69 s on 4 vCPUs (AMD EPYC)."]}}